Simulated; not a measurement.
{"formula": "LiZn(CO3)(OH)", "space_group": "Pmn2_1", "property": "lattice thermal conductivity", "of": {"temperature_K": 600}, "method": {"name": "the phonons' Boltzmann equation with three-phonon, four-phonon and isotope scattering, and wave-like tunnelling between branches, on forces from r²SCAN", "program": "The DFT code, phono3py 4.13 and FourPhonon 1.3, with our own scripts for the force constants", "known_error": "In our tests near 300 K, some in PBEsol, crystals that were too anharmonic for this method or had imaginary modes came out at 0.3 to 4 times the measured value."}, "notes": ["The crystal is taken as perfectly ordered, and any mixing of its elements on one kind of site, as in a solid solution, would usually lower the conductivity, and greatly if their masses differ widely.", "An element's sites are numbered in the order in which the structure lists them.", "Wavevectors q are in the reciprocal axes of the conventional cell.", "The remaining notes are on the crystal's structure and ground state.", "The gap in r²SCAN is typically 20 to 30% too narrow, by our tests."], "caution": "Some of these results are doubtful; see the notes after them.", "values": {"conductivity_W_per_m_K": null}, "structure": {"cell": {"a": 3.305, "b": 5.292, "c": 9.531}, "sites": [["Li", "2a", 0, 0.1668, 0], ["Zn", "2a", 0, 0.4295, 0.338], ["H", "2a", 0, 0.6283, 0.029], ["C", "2a", 0, 0.9413, 0.2715], ["O", "2a", 0, 0.1485, 0.1996], ["O", "2a", 0, 0.5258, 0.9436], ["O", "2a", 0, 0.728, 0.2079], ["O", "2a", 0, 0.9549, 0.4061]], "relaxed_in": "r²SCAN", "starting_structure": "a calculated one from the Open Quantum Materials Database"}, "ground_state": {"method": "r²SCAN", "program": "dft", "energy_above_hull_meV_per_atom": 0, "magnetic_order": "none"}, "notes_on_the_results": {"notes": ["The conductivity isn't settled, since the calculation gives its phonons a mean width of 11.9% of their frequencies, which is too wide for the method, whose limit is 8%. That width may be the method's error, since the crystal has stiff bonds, with phonons up to 3510 cm⁻¹, and where such bonds swing, as in a molecular ion, this method can overstate four-phonon scattering. Without four-phonon scattering, whose calculated rates are unsure once they are so high, the mean width would be 3.0%. The fitted force constants give no imaginary phonon.", "The solution itself came to 2.05 W/(m K), as a mean over directions. That and the figures below may be far off, and count as no values. In our tests, crystals that were too anharmonic mostly came out at 0.4 to 0.9 times their measured conductivities, but CuI at 4 times. The force constants were fitted to the forces in 86 randomly displaced supercells, with Born charges found by perturbation theory with r²SCAN.", "By direction, the solution came to 2.11 W/(m K) along a, 2.05 along b and 1.98 along c.", "The heat capacity is 3.19 MJ/(m³ K). In displacements as large as classical thermal motion's, the cubic forces are 21% of the harmonic ones. The strongest bonds set that figure, which says little of a loosely held atom. Over all the modes, most of which carry little heat, the phonons' widths are on average 11.9% of their frequencies, and would be 3.0% without four-phonon scattering. Four-phonon collisions make 48% of the scattering of those that carry the heat.", "Half of the heat is carried by phonons below 58 cm⁻¹, and nine tenths below 159, in a spectrum that reaches 3510 and whose widest gap runs from 1579 to 3458. Half is carried by free paths of over 7.3 nm, in modes that hold 1.1% of the heat capacity. Half is carried by phonons that are faster than 2.8 km/s, and half by those that live longer than 2.4 ps. These medians follow whichever modes still carry the heat, so more scattering can raise them.", "By frequency, in steps of 25 cm⁻¹ from zero, the shares of the heat are 9, 28, 29, 15, 7, 2, 2, 2, 1 and 1%, with 5% above 250. By branch, counted from the lowest at each wavevector, the first 6 carry 19, 21, 20, 13, 12 and 1%, and the other 42 together 14%.", "These are the 8 modes with the largest shares of the heat on this mesh of 455 wavevectors, each with its number of equivalent wavevectors, its frequency, speed and lifetime, and their joint share: branch 4 at q = (0, 0, 1/5), ×2, 45 cm⁻¹, 5.8 km/s, 8.6 ps, 3.1%; branch 3 at q = (0, 1/7, 1/5), ×4, 36 cm⁻¹, 3.6 km/s, 9.1 ps, 2.9%; branch 2 at q = (1/13, 0, 0), ×2, 13 cm⁻¹, 1.7 km/s, 74 ps, 2.6%; branch 3 at q = (1/13, 0, 0), ×2, 38 cm⁻¹, 4.6 km/s, 8.7 ps, 2.4%; branch 5 at q = (1/13, 1/7, 1/5), ×8, 74 cm⁻¹, 4.0 km/s, 3.5 ps, 2.2%; branch 2 at q = (0, 0, 1/5), ×2, 19 cm⁻¹, 2.6 km/s, 29 ps, 2.1%; branch 5 at q = (0, 1/7, 1/5), ×4, 74 cm⁻¹, 4.2 km/s, 4.7 ps, 2.0%; branch 2 at q = (1/13, 0, 1/5), ×4, 32 cm⁻¹, 3.0 km/s, 10 ps, 2.0%. The modes nearest Γ also stand for the longer waves that the mesh misses, so their shares, and those of the lowest frequencies, depend on the mesh. The four-phonon rates are sampled at random, so the lifetime and share of a mode that is scattered mostly that way can be far off.", "It would be 112% higher without four-phonon scattering, 1% higher with one isotope of each element, and 1% lower by relaxation times, which treat every collision as resisting the flow. The rise without four-phonon scattering is more than those collisions' share suggests, partly since it rests on modes with little other scattering, which are sampled coarsely. Tunnelling between modes gives 25% of it, or 0.50 W/(m K), which is left out of the shares of the heat above. Our own correction for the longest sound waves, which phono3py's mesh samples poorly, gives 9% of the conductivity. In grains of 100 nm, whose walls scatter every phonon, it is 1.83 W/(m K), or 89% as much. That includes 0.50 W/(m K) of tunnelling, which was calculated again with the walls' scattering added to the modes' widths. Of the heat in those grains, tunnelling aside, half is carried below 68 cm⁻¹ and nine tenths below 175, and the lowest three branches carry 57%. With tunnelling, the conductivity within such a grain is 1.87 W/(m K) along a, 1.91 along b and 1.72 along c. Tunnelling isn't calculated again for the mean values without four-phonon scattering and with one isotope of each element, but is held at 0.50 W/(m K).", "By the fitted force constants, the lowest optical mode at Γ is 35 cm⁻¹, moving the atoms mostly along a, with 57% of its kinetic energy on Zn and 33% on O (14% on O4 and 13% on O2); and the lowest mode of the waves that double the cell, at q = (0, 0, 1/2), is 23 cm⁻¹, moving the atoms mostly along a, with 49% of its kinetic energy on Zn and 39% on O (12% on O4 and 12% on O2). Under 40 cm⁻¹ the fit can be off by tens of cm⁻¹, and can hide a weak instability. A mode can be low because its atoms are heavy, so these shares needn't show which atom is held most loosely.", "At 600 K its phonons are strongly damped. Heat then also shifts their frequencies, which is left out, and can change the value by a third or more. The widths and the four-phonon share may be too high, and the conductivity too low, since the crystal has stiff bonds, with phonons up to 3510 cm⁻¹, and where such bonds swing, as in a molecular ion, this method can overstate four-phonon scattering. Hydrogen's zero-point motion is large, and its effect on the force constants is left out. In our test, r²SCAN gave LiH 1.5 times its measured conductivity, and NaH 3 times a pressed pellet's.", "In its harmonic spectrum, by frozen waves, a mode at Γ or on the zone's boundary is too soft, beside the calculation's noise, to be sure of its frequency or that it's real."]}, "run_times": {"this_property": ["Drawing of randomly displaced supercells: 3 s on 4 vCPUs (AMD EPYC).", "r²SCAN single point, 16 runs (48 atoms): from 12 s to 17 s (both of those: 2×2×2 k-mesh) on 4 vCPUs (AMD EPYC), summing to 4.2 min.", "r²SCAN single point, 74 runs: from 5 s (80 atoms, 4 k-points) to 17 s (80 atoms, 12 k-points) on 16 vCPUs (AMD EPYC), summing to 11 min.", "r²SCAN DFPT permittivity and Born charges with their ground state (16 atoms, 60 k-points, further k-points of its own for the field's response): 11 s on 16 vCPUs (AMD EPYC).", "phono3py and FourPhonon, phonon Boltzmann transport with three-phonon scattering and randomly sampled four-phonon processes, after a fit of force constants to given forces (16 atoms, 455 three-phonon q-points): 3.0 min on 16 vCPUs (AMD EPYC).", "Together these used 4.2 vCPU-hours."]}}